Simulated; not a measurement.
{"formula": "VP2O7", "space_group": "C2/c", "property": "magnetic ground state among collinear orders", "method": {"name": "r²SCAN+U (U = 1 eV on V)", "program": "dft", "known_error": "On oxides and halides with a U in our tests, it told rightly whether a magnet has a net moment or is an antiferromagnet in 158 of 184, missed measured ordered moments by 0.3 μB on average, and gave an order to 10 of 11 that really have none. Its competing phases and elements may have used one too. Put on one zero, their energies agreed within 0.13 meV per atom in nine of ten, but about one magnetic run in fifty ended in another state."}, "notes": ["The moments are spins alone, and a site's is that within a sphere whose radius is about 0.4 of its atom's shortest bond.", "A label such as O1 counts that element's sites, in the structure's order.", "A real form can lie above another if it is made at high pressure or temperature. DFT can also misrank two forms, as r²SCAN puts rutile above anatase, and hcp Co above bcc.", "A U can give moments to a compound with one d electron that really has none, as it does the metal SrVO₃, and VO₂, whose ions really pair."], "caution": "Some of these results are doubtful; see the notes after them.", "structure": {"cell": {"a": 15.099, "b": 4.168, "c": 9.561, "beta": 126.42}, "sites": [["V", "4e", 0, 0.2549, 0.25], ["P", "8f", 0.1707, 0.0047, 0.1514], ["O", "4e", 0, 0.6366, 0.25], ["O", "8f", 0.0884, 0.1685, 0.1635], ["O", "8f", 0.1339, 0.1552, 0.4857], ["O", "8f", 0.2362, 0.2463, 0.8073]], "relaxed_in": "r²SCAN+U (U = 1 eV on V)", "starting_structure": "a measured one from the Crystallography Open Database"}, "values": {"magnetic_order": "antiferromagnetic", "kind_of_order_is_decided_in_this_method": false, "net_moment_μB_per_formula_unit": 0.0, "site_moments_μB": {"V": [0.72, -0.72], "O1": [0.13, -0.13]}, "list_of_orders": [{"order": "the ground state's order (spins opposed in none of the V–V pairs at 4.17 Å, all at 5.20 Å and all at 6.08 Å)", "energy_meV_per_magnetic_atom": -0.4}, {"order": "spins opposed in none of the V–V pairs at 4.17 Å, all at 5.20 Å and none at 6.08 Å", "energy_meV_per_magnetic_atom": -0.3}, {"order": "spins opposed in all of the V–V pairs at 4.17 Å, none at 5.20 Å and half at 6.08 Å", "energy_meV_per_magnetic_atom": -0.2}, {"order": "spins opposed in none of the V–V pairs at 4.17 Å, half at 5.20 Å and half at 6.08 Å", "energy_meV_per_magnetic_atom": -0.2}, {"order": "parallel spins", "energy_meV_per_magnetic_atom": 0}]}, "measured": ["The measured magnetic order is antiferromagnetic, at 1.65 K, by ³¹P NMR, on a polycrystal (Kikuchi et al., arXiv:cond-mat/0102365, 2001).", "A real order can be non-collinear, or repeat over a longer distance than any of the few arrangements that are calculated."], "ground_state": {"method": "r²SCAN+U", "program": "dft", "energy_above_hull_meV_per_atom": 20}, "notes_on_the_results": {"notes": ["By their coarse meshes of k-points, the list's energies can be several meV off.", "The lowest orders that were compared lie within 1 meV per magnetic atom of each other, so in this method the crystal would order only below about 10 K, if at all, unless other pairs of spins couple more strongly.", "The crystal lies 20 meV per atom above another structure of this formula, one from Alexandria in space group P-1.", "The magnetic order is undecided, since the lowest states are too close to rank with confidence. One of them has a net moment of 1.0 μB per formula unit, and the values are for another. Spins are parallel out to 4.17 Å, and opposed in all of the V–V pairs at 5.20 Å and in all at 5.23 Å. The spins form alternating (001) layers, 3.8 Å apart.", "This is the lowest state found from ten collinear starts. The list's distances and energies, per V, are from rougher runs with fewer k-points, on the structure relaxed from parallel spins. With the full k-points, and relaxed only where that promised a gain, this state lies 0.4 meV per V below parallel spins. Relaxing this order promised next to no gain, so its structure is the one to which the parallel start relaxed. The gap depends on the order: in r²SCAN+U and on the same k-points, another state, with a net moment of 1.0 μB per formula unit, has a gap that is 0.15 eV narrower. In the rougher runs, an opposed order at −0.2 meV per V has a gap in r²SCAN+U that is 0.28 eV wider than parallel spins'. The list leaves out further states, from 0.0 up.", "The electrons with a U may settle in several states, and this is the lowest that a search found in this cell."]}}